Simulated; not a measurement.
{"formula": "Sc7Au2Te2", "space_group": "Imm2", "property": "electric field gradients and quadrupole couplings", "method": {"name": "r²SCAN", "program": "dft", "known_error": "These runs use's own PAW data, which differ from the ground state's."}, "notes": ["The gradients are for atoms at rest. Vzz is the tensor's principal value of largest size. A coupling is the size of eQVzz/h, for the isotope's tabulated quadrupole moment Q (Stone, IAEA, INDC(NDS)-0833, 2021). A site's number counts its element's sites in the structure's order.", "Spin–orbit coupling is left out, which can move the gradients at and beside Au and Te. In our tests it moved some heavy elements' by next to nothing, and Bi's in Bi₂Se₃ by over half."], "structure": {"cell": {"a": 3.861, "b": 14.425, "c": 9.114}, "sites": [["Sc", "2a", 0, 0, 0], ["Sc", "4d", 0, 0.1274, 0.41], ["Sc", "4d", 0, 0.3161, 0.624], ["Sc", "4d", 0, 0.3583, 0.2628], ["Au", "4d", 0, 0.2366, 0.9299], ["Te", "2a", 0, 0, 0.661], ["Te", "2b", 0, 0.5, 0.7585]], "relaxed_in": "r²SCAN", "starting_structure": "a calculated one, made by putting other elements into a structure from the Materials Project or the Crystallography Open Database and relaxing it with the learned potential PET-OMat"}, "values": {"sites": {"Sc1": {"Vzz_1e21_V_per_m2": 2.4, "asymmetry": 0.39, "isotope": "45Sc", "quadrupole_coupling_size_MHz": 12.8, "highest_NQR_line_MHz": 2.7}, "Sc2": {"Vzz_1e21_V_per_m2": -2.63, "asymmetry": 0.47, "isotope": "45Sc", "quadrupole_coupling_size_MHz": 14.0, "highest_NQR_line_MHz": 2.93}, "Sc3": {"Vzz_1e21_V_per_m2": 3.23, "asymmetry": 0.3, "isotope": "45Sc", "quadrupole_coupling_size_MHz": 17.2, "highest_NQR_line_MHz": 3.64}, "Sc4": {"Vzz_1e21_V_per_m2": -1.0, "asymmetry": 0.55, "isotope": "45Sc", "quadrupole_coupling_size_MHz": 5.33, "highest_NQR_line_MHz": 1.11}, "Au": {"Vzz_1e21_V_per_m2": 17.3, "asymmetry": 0.36, "Vzz_axis": "along a", "isotope": "197Au", "quadrupole_coupling_size_MHz": 229, "highest_NQR_line_MHz": 117}, "Te1": {"Vzz_1e21_V_per_m2": -7.58, "asymmetry": 0.18}, "Te2": {"Vzz_1e21_V_per_m2": 1.52, "asymmetry": 0.18}}}, "ground_state": {"method": "r²SCAN", "program": "dft", "energy_above_hull_meV_per_atom": 27, "magnetic_order": "none"}, "notes_on_the_results": {"notes": ["By Löwdin's projections in the DFT code, Au's d orbitals hold 9.49 electrons, and dxy + dx²−y² − (dxz + dyz)/2 − dz² is +0.03, with z along the axis of Vzz. These counts move charge from anions to cations, so they compare only between sites with like neighbours, and to about 0.03 electron. A positive imbalance makes Vzz more positive, but uneven p orbitals, which aren't counted, often outweigh it.", "The gradient at Au is less sure than the known error says. Those of linear gold(I) were 11 to 38% too small, and those of square-planar gold(III) up to 1.9 mm/s off, most of all where the measured one is near zero.", "At Sc1, Sc2, Sc3, Sc4, Te1 and Te2, a coarser mesh of k-points may change the gradient by up to a quarter, or by 0.04 × 10²¹ V/m² where it is small."]}, "run_times": {"this_property": ["r²SCAN single point with electric field gradients (11 atoms, 864 k-points): 2.7 min on 4 vCPUs (Intel Xeon).", "r²SCAN single point with electric field gradients on a coarser k-mesh as a check (11 atoms, 400 k-points): 70 s on 4 vCPUs (Intel Xeon).", "r²SCAN single point (11 atoms, 400 k-points): 24 s on 16 vCPUs (AMD EPYC).", "Together these used 22 vCPU-minutes."]}}